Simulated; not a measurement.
{"formula": "Y4IrIn", "space_group": "F-43m", "property": "Raman spectrum", "method": {"name": "harmonic modes at Γ, from force constants by displacements in r²SCAN", "program": "The DFT code, with our own scripts for the modes and their symmetries", "known_error": "In our tests on 8 metals, half of 23 measured Raman lines were met within 2.1%, but three were 13 to 15% off."}, "notes": ["The lines' areas aren't calculated.", "Scattering by magnons is left out.", "The k-points can move a metal's low modes far: in our tests a denser mesh raised one by half in one metal, and made a large imaginary one real in another.", "The values leave out spin–orbit coupling."], "caution": "Some of these results are doubtful; see the notes after them.", "values": {"lines_allowed_by_symmetry": 21, "strongest_line_cm-1": null, "strongest_line_percent_of_area": null, "strongest_line_efficiency_1e-9_per_cm_per_sr": null, "total_efficiency_1e-9_per_cm_per_sr": null, "lines": [{"frequency_cm-1": 40, "symmetry": "E", "kinetic_energy_and_motion": "Y 67%, Ir 32%"}, {"frequency_cm-1": 64, "symmetry": "T2", "kinetic_energy_and_motion": "Y 51%, Ir 42%"}, {"frequency_cm-1": 82, "symmetry": "E", "kinetic_energy_and_motion": "Y 49%, In 35%, Ir 17%"}, {"frequency_cm-1": 83, "symmetry": "T2", "kinetic_energy_and_motion": "In 46%, Ir 39%, Y 16%"}, {"frequency_cm-1": 97, "symmetry": "T2", "kinetic_energy_and_motion": "Y 50%, In 37%"}, {"frequency_cm-1": 104, "symmetry": "E", "kinetic_energy_and_motion": "In 43%, Ir 43%"}, {"frequency_cm-1": 104, "symmetry": "T2", "kinetic_energy_and_motion": "Y 81%, In 18%"}, {"frequency_cm-1": 106, "symmetry": "A1", "kinetic_energy_and_motion": "Ir 56%, Y 41%"}, {"frequency_cm-1": 109, "symmetry": "T2", "kinetic_energy_and_motion": "In 55%, Ir 29%, Y 17%"}, {"frequency_cm-1": 113, "symmetry": "E", "kinetic_energy_and_motion": "Y 71%, In 21%"}, {"frequency_cm-1": 124, "symmetry": "T2", "kinetic_energy_and_motion": "Y 94%"}, {"frequency_cm-1": 128, "symmetry": "A1", "kinetic_energy_and_motion": "In 54%, Y 38%"}, {"frequency_cm-1": 135, "symmetry": "A1", "kinetic_energy_and_motion": "Y 60%, In 40%"}, {"frequency_cm-1": 135, "symmetry": "T2", "kinetic_energy_and_motion": "Y 91%"}, {"frequency_cm-1": 144, "symmetry": "T2", "kinetic_energy_and_motion": "Y 81%, Ir 16%"}, {"frequency_cm-1": 147, "symmetry": "A1", "kinetic_energy_and_motion": "Y 68%, Ir 32%"}, {"frequency_cm-1": 152, "symmetry": "T2", "kinetic_energy_and_motion": "Y 83%"}, {"frequency_cm-1": 157, "symmetry": "E", "kinetic_energy_and_motion": "Y 100%"}, {"frequency_cm-1": 159, "symmetry": "A1", "kinetic_energy_and_motion": "Y 93%"}, {"frequency_cm-1": 170, "symmetry": "T2", "kinetic_energy_and_motion": "Y 85%"}, {"frequency_cm-1": 188, "symmetry": "T2", "kinetic_energy_and_motion": "Y 99%"}], "optical_modes_by_where_symmetry_allows_them": {"Raman": "5A1 + 5E", "Raman and infrared": "11T2", "neither Raman nor infrared": "7T1"}}, "structure": {"cell": {"a": 13.688}, "sites": [["Y", "16e", 0.0987, 0.0987, 0.0987], ["Y", "24f", 0.3093, 0, 0], ["Y", "24g", 0.5581, 0.25, 0.25], ["Ir", "16e", 0.8907, 0.8907, 0.8907], ["In", "16e", 0.333, 0.333, 0.333]], "relaxed_in": "r²SCAN", "starting_structure": "a calculated one from the Materials Project"}, "ground_state": {"method": "r²SCAN", "program": "dft", "energy_above_hull_meV_per_atom": 7, "magnetic_order": "ferromagnetic", "kind_of_order_is_decided_in_this_method": false}, "notes_on_the_results": {"notes": ["In r²SCAN the crystal has no gap, so any laser would be in resonance.", "A separate calculation of its harmonic spectrum, by frozen waves, found no imaginary mode at its own wavevectors.", "The remaining notes are on the crystal's structure and ground state.", "DFT often gives a metal weak moments that the real one lacks, so this one's may not be real.", "The moments vanish in a run with spin–orbit coupling, so the magnetic order that is given may exist only without it."]}, "run_times": {"this_property": ["r²SCAN finite-difference Γ-point phonons with their ground state (24 atoms, 5×5×5 k-mesh, spin-polarised): 20 min on 16 vCPUs (AMD EPYC)."]}}